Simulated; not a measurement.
{"formula": "SrAu2Zn3", "space_group": "P6/mmm", "property": "electric field gradients and quadrupole couplings", "method": {"name": "r²SCAN", "program": "dft", "known_error": "These runs use's own PAW data, which differ from the ground state's."}, "notes": ["The gradients are for atoms at rest. Vzz is the tensor's principal value of largest size. A coupling is the size of eQVzz/h, for the isotope's tabulated quadrupole moment Q (Stone, IAEA, INDC(NDS)-0833, 2021).", "Spin–orbit coupling is left out, which can move the gradients at and beside Au. In our tests it moved some heavy elements' by next to nothing, and Bi's in Bi₂Se₃ by over half."], "caution": "Some of these results are doubtful; see the notes after them.", "values": {"sites": {"Sr": {"Vzz_1e21_V_per_m2": 7.09, "asymmetry": 0.0, "isotope": "87Sr", "quadrupole_coupling_size_MHz": 52.3, "highest_NQR_line_MHz": 8.71}, "Au": {"Vzz_1e21_V_per_m2": -12.7, "asymmetry": 0.0, "Vzz_axis": "along c", "isotope": "197Au", "quadrupole_coupling_size_MHz": 168, "highest_NQR_line_MHz": 84.0}, "Zn": {"Vzz_1e21_V_per_m2": 6.02, "asymmetry": 0.61, "isotope": "67Zn", "quadrupole_coupling_size_MHz": 17.8, "highest_NQR_line_MHz": 5.01}}}, "structure": {"cell": {"a": 5.572, "c": 4.337}, "sites": [["Sr", "1a", 0, 0, 0], ["Au", "2c", "1/3", "2/3", 0], ["Zn", "3g", 0.5, 0, 0.5]], "relaxed_in": "r²SCAN", "starting_structure": "a calculated one from the Alexandria database"}, "ground_state": {"method": "r²SCAN", "program": "dft", "energy_above_hull_meV_per_atom": 31, "magnetic_order": "none"}, "notes_on_the_results": {"notes": ["By Löwdin's projections in the DFT code, Au's d orbitals hold 9.73 electrons, and dxy + dx²−y² − (dxz + dyz)/2 − dz² is +0.02, with z along the axis of Vzz. These counts move charge from anions to cations, so they compare only between sites with like neighbours, and to about 0.03 electron. A positive imbalance makes Vzz more positive, but uneven p orbitals, which aren't counted, often outweigh it.", "The gradient at Au is less sure than the known error says. Those of linear gold(I) were 11 to 38% too small, and those of square-planar gold(III) up to 1.9 mm/s off, most of all where the measured one is near zero.", "At Sr and Zn, a coarser mesh of k-points may change the gradient by up to a quarter, or by 0.04 × 10²¹ V/m² where it is small."]}, "run_times": {"this_property": ["r²SCAN single point with electric field gradients (6 atoms, 4,275 k-points): 42 s on 4 vCPUs (Intel Xeon).", "r²SCAN single point with electric field gradients on a coarser k-mesh as a check (6 atoms, 2,160 k-points): 30 s on 4 vCPUs (Intel Xeon).", "r²SCAN single point (6 atoms, 972 k-points): 19 s on 4 vCPUs (AMD EPYC).", "Together these used 6.1 vCPU-minutes."]}}